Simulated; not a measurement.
{"formula": "CuPtO2", "space_group": "Pmmm", "property": "electric field gradients and quadrupole couplings", "method": {"name": "r²SCAN+U (U = 3 eV on Cu)", "program": "dft", "known_error": "In our tests on 74 crystals, none a known magnet or with a U, 83 quadrupole couplings lay typically 10% from the measured ones, but small ones can be far off, and in four salts with nearly degenerate d orbitals Fe's Mössbauer splittings were mostly 1.6 to 3 times too large."}, "notes": ["The gradients are for atoms at rest. Vzz is the tensor's principal value of largest size. A coupling is the size of eQVzz/h, for the isotope's tabulated quadrupole moment Q (Stone, IAEA, INDC(NDS)-0833, 2021).", "Spin–orbit coupling is left out, which can move the gradients at and beside Pt. In our tests it moved some heavy elements' by next to nothing, and Bi's in Bi₂Se₃ by over half.", "The gradients are those of the magnetic state, whose order, uneven filling of the orbitals or slight distortion can give a site a gradient or an asymmetry that the structure's symmetry forbids. Where it makes a site's atoms differ, the largest is given. An NQR line leaves out the hyperfine field of that order, which would split it.", "The remaining notes are on the crystal's structure and ground state.", "r²SCAN+U can choose the wrong magnetic order, or give one to a crystal that really has none."], "caution": "Some of these results are doubtful; see the notes after them.", "structure": {"cell": {"a": 2.941, "b": 3.086, "c": 5.264}, "sites": [["Cu", "1a", 0, 0, 0], ["Pt", "1h", 0.5, 0.5, 0.5], ["O", "2s", 0.5, 0, 0.2495]], "relaxed_in": "r²SCAN+U (U = 3 eV on Cu)", "starting_structure": "a calculated one from the Alexandria database"}, "values": {"sites": {"Cu": {"Vzz_1e21_V_per_m2": 4.43, "asymmetry": 0.23, "Vzz_axis": "along b", "isotope": "63Cu", "quadrupole_coupling_size_MHz": 23.5, "highest_NQR_line_MHz": 11.9}, "Pt": {"Vzz_1e21_V_per_m2": null}, "O": {"Vzz_1e21_V_per_m2": -5.34, "asymmetry": 0.5, "isotope": "17O", "quadrupole_coupling_size_MHz": 3.31, "highest_NQR_line_MHz": 0.949}}}, "ground_state": {"method": "r²SCAN+U", "program": "dft", "energy_above_hull_meV_per_atom": 75, "magnetic_order": "antiferromagnetic", "kind_of_order_is_decided_in_this_method": false}, "notes_on_the_results": {"notes": ["In 10²¹ V/m², Vzz comes out as −9.94 (asymmetry 0.93) at Pt. That isn't given as a value, since it's what is left of large parts that cancel, on which our codes have disagreed.", "By Löwdin's projections, Cu's d orbitals hold 9.50 electrons, and dxy + dx²−y² − (dxz + dyz)/2 − dz² is −0.35, with z along the axis of Vzz. These counts move charge from anions to cations, so they compare only between sites with like neighbours, and to about 0.03 electron. A positive imbalance makes Vzz more positive, but uneven p orbitals, which aren't counted, often outweigh it.", "At O, a coarser mesh of k-points may change the gradient by up to a quarter, or by 0.04 × 10²¹ V/m² where it is small.", "Where the asymmetry is near 1, Vzz's sign and axis say little.", "The remaining notes are on the crystal's structure and ground state.", "The crystal lies 75 meV per atom above another structure of this formula, one from the Materials Project in space group Pmna.", "The magnetic order is undecided, since the lowest states are too close to rank with confidence.", "The electrons with a U may settle in several states, and this is the lowest that a search found in this cell.", "The crystal comes out as a metal with its U, which suits insulators: a U favours moments, and an order of charges or orbitals that would open a gap can be missed."]}, "run_times": {"this_property": ["r²SCAN+U single point with electric field gradients, 2 runs (8 atoms, spin-polarised): 16 s (2,025 k-points) and 61 s (4,096 k-points) on 16 vCPUs (AMD EPYC).", "r²SCAN+U single point (8 atoms, 2,304 k-points, spin-polarised): 55 s on 16 vCPUs (AMD EPYC).", "Together these used 35 vCPU-minutes."]}}